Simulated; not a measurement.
{"formula": "RhIr2", "space_group": "P-3m1", "property": "Mössbauer parameters", "of": {"nucleus": "193Ir"}, "method": {"name": "r²SCAN", "program": "dft", "known_error": "These runs use's own PAW data, which differ from the ground state's."}, "notes": ["Spin–orbit coupling is left out, which can move the gradients at and beside Ir. In our tests it moved some heavy elements' by next to nothing, and Bi's in Bi₂Se₃ by over half."], "caution": "The crystal's structure or ground state is in some doubt; see the notes after the results.", "structure": {"cell": {"a": 2.708, "c": 6.633}, "sites": [["Rh", "1a", 0, 0, 0], ["Ir", "2d", "1/3", "2/3", 0.3338]], "relaxed_in": "r²SCAN", "starting_structure": "a calculated one from the Alexandria database"}, "values": {"sites": {"Ir": {"isomer_shift_mm_per_s": 0.26, "quadrupole_splitting_mm_per_s": 0.28, "Vzz_1e21_V_per_m2": 1.79, "asymmetry": 0, "Vzz_axis": "along c"}}}, "ground_state": {"method": "r²SCAN", "program": "dft", "energy_above_hull_meV_per_atom": 10, "magnetic_order": "none"}, "notes_on_the_results": {"notes": ["The parameters are for atoms at rest. Velocities are for the γ ray of 73 keV. The splitting has the sign of eQVzz, for the ground level's tabulated quadrupole moment Q of +751 mb (Stone, IAEA, INDC(NDS)-0833, 2021).", "At Ir, a coarser mesh of k-points changes the quadrupole splitting by 0.03 mm/s.", "By Löwdin's projections in the DFT code, Ir's d orbitals hold 7.84 electrons, and dxy + dx²−y² − (dxz + dyz)/2 − dz² is −0.02, with z along the axis of Vzz. These counts move charge from anions to cations, so they compare only between sites with like neighbours, and to about 0.03 electron. A positive imbalance makes Vzz more positive, but uneven p orbitals, which aren't counted, often outweigh it.", "The isomer shift is against Ir metal, from the density at the nucleus by a straight line that is fitted to the measured shifts of 7 sites. So few sites make the known error itself unsure, and five of them are complex ions, which we calculated in salts of our own choice.", "The remaining notes are on the crystal's structure and ground state.", "The crystal lies 10 meV per atom above another structure of this formula, one from Alexandria in space group Immm."]}, "run_times": {"this_property": ["r²SCAN single point with electric field gradients (3 atoms, 24,696 k-points): 2.2 min on 4 vCPUs (Intel Xeon).", "r²SCAN single point with electric field gradients on a coarser k-mesh as a check (3 atoms, 9,000 k-points): 48 s on 4 vCPUs (Intel Xeon).", "r²SCAN single point (3 atoms, 4,608 k-points): 17 s on 4 vCPUs (Intel Xeon).", "Together these used 13 vCPU-minutes."]}}